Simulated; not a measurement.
{"formula": "Y3Cu2Ag", "space_group": "P4/mmm", "property": "orbital make-up of the electronic states", "method": {"name": "r²SCAN, with Löwdin's projections of the states", "program": "our DFT code", "known_error": "In our tests on 61 crystals, our DFT code and VASP agreed within 0.05 eV on a centre and 1 point on a share nine times in ten, but another choice of orbitals often changes a share by 10 to 60% of itself, and typically moves a centre by 0.1 eV, or by 0.3 for an early metal's d and 0.7 for a metal's p."}, "notes": ["Our DFT code projects the states on free atoms' orbitals, made orthogonal by Löwdin's method, and our own script averages over energy, so counts and shares are approximate.", "A shell's centre is the mean energy of the middle 80% of its filled states, over all its element's atoms, and its marks are the means around their 10% and 90% points. Its count includes its share of the bonds, so a formally empty shell has one too.", "Energies are from the Fermi level, and states are counted down to −12 eV, or −17 for Y 4d. A shell may have gaps between its marks, so its centre is a mean and needn't be a level. Weight in a distant band can pull a mark far out, and the centre too.", "Densities of states are of both spins, and are converged to about 5%, except beside narrow peaks and in dips. Those at the Fermi level are averaged over about 0.1 eV, so beside a steep edge they take in its tail.", "The rest of the states lies in shells that aren't named, such as most elements' outer s, or in no orbital, as between the atoms. Most metals' empty p shells aren't projected on, so their neighbours' counts and shares take in part of that weight.", "The d shell of Y is wide enough to take in part of the neighbours' states, so its weight in the filled states and at the Fermi level can be too high."], "structure": {"cell": {"a": 3.507, "c": 10.621}, "sites": [["Y", "1a", 0, 0, 0], ["Y", "2g", 0, 0, 0.3218], ["Cu", "2h", 0.5, 0.5, 0.162], ["Ag", "1d", 0.5, 0.5, 0.5]], "relaxed_in": "r²SCAN", "starting_structure": "a calculated one from the Alexandria database"}, "values": {"filled_shells": {"Y 4d": {"electrons_per_atom": 2.2, "centre_eV": -1.91, "lower_mark_eV": -4.4, "upper_mark_eV": -0.3}, "Cu 3d": {"electrons_per_atom": 9.7, "centre_eV": -3.12, "lower_mark_eV": -3.5, "upper_mark_eV": -2.7}, "Ag 4d": {"electrons_per_atom": 9.7, "centre_eV": -5.31, "lower_mark_eV": -5.6, "upper_mark_eV": -4.8}}, "states_at_the_fermi_level_per_eV_per_atom": 0.55, "mean_states_per_eV_per_atom_in_ranges_from_the_fermi_level": {"−1.5 to 0 eV": 0.59, "−0.3 to 0 eV": 0.6, "0 to 0.3 eV": 0.57, "0 to 1.5 eV": 0.73}, "shares_at_the_fermi_level_percent": {"Y 4d": 67, "Cu 3d": 6, "Ag 4d": 2, "the rest": 26}, "states_at_the_fermi_level_per_eV_per_atom_of_its_element": {"Y 4d": 0.73, "Cu 3d": 0.095, "Ag 4d": 0.05}}, "ground_state": {"method": "r²SCAN", "program": "our DFT code", "energy_above_hull_meV_per_atom": 17, "magnetic_order": "none"}, "notes_on_the_results": {"notes": ["Within 1.5 eV of the Fermi level the density of states, per eV and atom and averaged over about 0.1 eV, is highest (1.71) at +0.65 eV. It stays above half of that from +0.43 to +0.93 eV. Within 1.5 eV of the Fermi level it is lowest (0.11) at +1.20 eV."]}, "run_times": {"this_property": ["Our DFT code, r²SCAN single point with density of states (6 atoms, 400 k-points, 2,527-point k-mesh for the density of states): 25 s on 4 vCPUs (AMD EPYC)."]}}